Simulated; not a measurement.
{"formula": "Na4CeIn3S8", "space_group": "R-3m", "property": "plasma frequency and Fermi velocity", "method": {"name": "r²SCAN", "program": "The DFT code and BoltzTraP2 26.3.1", "known_error": "In our tests on 28 metals, its plasma frequencies missed the measured ones by 13% in the median and were mostly too high, most of all in the magnets Fe and FeSn, at 1.7 and 2.6 times the measured."}, "notes": ["BoltzTraP2 interpolated the bands from 189 irreducible k-points. The sums over the Fermi surface are at 300 K, without spin–orbit coupling. The plasma frequency is Drude's, unscreened. All electrons are taken to have one mean free path λ, which isn't calculated. Correlations that make electrons heavier are left out.", "These are the figures of the magnetic order that is given, and can change much with that order.", "Where Ce's 4f states lie at the Fermi level, their correlation can make the real velocity and plasma frequency far lower.", "The remaining notes are on the crystal's structure and ground state.", "r²SCAN leaves the 4f electron of trivalent Ce at the Fermi level, which can make an insulator a metal. A partly filled 4f shell has several states in r²SCAN, and a calculation can end in one that is up to 0.1 eV per atom above the lowest.", "r²SCAN can give a metal moments that are too large, or that the real one lacks, and can choose the wrong order."], "caution": "The crystal's structure or ground state is in some doubt; see the notes after the results.", "values": {"plasma_frequency_eV": 0.57, "rms_fermi_velocity_1e5_m_per_s": 1.48, "resistivity_times_mean_free_path_1e-16_ohm_m2": 426, "lowest_plasma_frequency_eV": 0.42, "highest_plasma_frequency_eV": 0.63, "resistivity_times_mean_free_path_along_best_axis_1e-16_ohm_m2": 358, "resistivity_times_mean_free_path_along_worst_axis_1e-16_ohm_m2": 683, "spin_polarisation_of_current_percent": 14}, "structure": {"cell": {"a": 7.793, "c": 20.055}, "sites": [["Na", "3a", 0, 0, 0], ["Na", "9e", 0.5, 0, 0], ["Ce", "3b", 0, 0, 0.5], ["In", "9d", 0.5, 0, 0.5], ["S", "6c", 0, 0, 0.2382], ["S", "18h", 0.1588, 0.8412, 0.0902]], "relaxed_in": "r²SCAN", "starting_structure": "a calculated one from the Alexandria database"}, "ground_state": {"method": "r²SCAN", "program": "dft", "energy_above_hull_meV_per_atom": 34, "magnetic_order": "ferromagnetic", "kind_of_order_is_decided_in_this_method": false}, "notes_on_the_results": {"notes": ["The plasma frequency is 0.63 eV in the ab plane and 0.42 along c, with a root mean square of 0.57.", "The resistivity times λ is 358 × 10⁻¹⁶ Ω m² in the ab plane and 683 along c, with a harmonic mean of 426.", "The mean plasma frequency is 0.43 eV for the majority spin and 0.37 eV for the minority spin, which add in squares. In these sums the two spins have 0.11 and 0.02 states per eV and atom, with root-mean-square velocities of 1.19 and 2.73 × 10⁵ m/s. With one relaxation time, the current's spin polarisation is 14%, in favour of the majority spin.", "The remaining notes are on the crystal's structure and ground state.", "The magnetic order is undecided, since the lowest states are too close to rank with confidence. The spins lie 7.8 Å or more apart and hardly couple, so they would be paramagnetic at all but the lowest temperatures.", "The ground state's Fermi level lies about 0.1 eV above a gap of about 2.0 eV, with 1 electron between them for every 16 atoms."]}, "run_times": {"this_property": ["r²SCAN single point with band energies, 5 runs (16 atoms, 700 k-points, spin-polarised): from 50 s (bands at 80 k-points) to 2.2 min (bands at 320 k-points) on 16 vCPUs (Intel Xeon), summing to 5.8 min.", "BoltzTraP2, band interpolation and Boltzmann transport, 3 runs (16 atoms, 7 bands): from 2 s (80 irreducible k-points) to 3 s (189 irreducible k-points) on 4 vCPUs (AMD EPYC), summing to 8 s.", "Together these used 94 vCPU-minutes."]}}